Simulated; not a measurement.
{"material": "amorphous SiO₂/largely crystalline HfO₂ with an oxide layer of 75% Ta and 25% Sr", "family": "dipole layers between amorphous silica and largely crystalline hafnia", "design": {"dopant": "Ta", "codopant": "Sr", "share": 25}, "added_cations_1e14_per_cm2": {"Sr": 1.81, "Ta": 5.44}, "method": "Learned potentials made this structure. NEP89 quenched the two films, and PET-MAD relaxed them, and then, with every mass set to 25 u, melted the middle of the stack at 5000 K, held it at 3200 K for 4.5 ps, cooled it to 1400 K in 9 ps and then to 100 K, and relaxed it. r²SCAN at 500 eV (PAW, Γ point, dipole correction) then relaxed it for up to 12 steps, towards 0.12 eV/Å. Atoms tagged 0 stayed where the potentials put them, and those tagged 2 moved as one body. The undoped stacks' and crystalline oxides' values were calculated beforehand in the DFT code, with the same PAW files. A threshold shift is the vacuum step of a blank, which is the same stack with a layer of HfO₂, less this stack's.", "check_against_measurements": "This method missed its check: for six elements, differences between mean shifts were 0.32 V off, where 0.25 was allowed and predicting no change gives 0.44. That supports a large change's direction, and not its size. The other quantities are unchecked. Measured with Sr alone, in other stacks: the most negative of five caps of unknown dose (Kirsch et al., Applied Physics Letters, 2008), whose shifts were 0.25 to 0.6 V in size (Sivasubramani et al., VLSI Symposium 2007).", "limits": "There is no silicon channel, gate metal or fixed charge, and the layer was put at the interface by hand. The potentials have no explicit long-range electrostatics. PET-MAD's energies favour large dipoles more than r²SCAN's do, so it probably exaggerates differences between layers. The slab's free faces can set its gap. The melt's height is fixed by an assumed volume for each oxide, which the added thickness mostly repeats.", "note": "This is one small glass. Its step scatters from glass to glass by 0.6 to 1.2 V, depending on the layer, so only the mean of many is a prediction. A state's shares are as the DFT code divides it among the atoms, and another division would give other shares.", "zero_of_the_shifts": "The blank only adds HfO₂ to HfO₂, which should shift nothing, yet its vacuum step lies 0.26 ± 0.05 V from that of the stack with no layer, for an unknown cause. So the zero of these shifts is unsure by about that much, and those from the blank were mostly more negative than the measured ones.", "threshold_shift_of_all_cells_V": {"mean": -0.465, "standard_error": 0.065, "cells": 127, "mean_from_the_stack_with_no_layer": -0.205}, "r2SCAN": {"vacuum_step_hafnia_less_silica_eV": -1.322, "slab_gap_eV": 3.553, "highest_filled_state_shares": {"Si": 0.04, "O": 0.94, "Hf": 0.0, "Ta": 0.0, "Sr": 0.01}, "lowest_empty_state_shares": {"Si": 0.0, "O": 0.36, "Hf": 0.05, "Ta": 0.59, "Sr": 0.0}, "threshold_shift_V": -0.304, "largest_force_left_eV_per_angstrom": 0.592, "dopants": {"Sr": {"effective_coordination_number": 5.53, "oxygen_bond_angstrom": 2.481, "share_of_its_oxygens_on_Si": 0.5, "share_of_its_oxygens_on_Hf": 0.4}, "Ta": {"effective_coordination_number": 5.01, "oxygen_bond_angstrom": 1.933, "share_of_its_oxygens_on_Si": 0.28, "share_of_its_oxygens_on_Hf": 0.48}}, "Si_O_Si_bridges": 43, "oxygens_on_one_Si": 10, "O_O_bonds": 0}, "structure_from_the_learned_potentials": {"cell_angstrom": [10.5, 10.5, 30.0], "elements": "Si Si O O Si O O Si O Si Si Si O O O O Si Si O O O O Si O O O O O Si O Si O O O O O Si O Si O Si O O O O O O O O O Si O Si Si Si Si O Si O O O O O Si Si O O O O O O Si O O O O O O Hf O O O O O Hf O O Hf O Hf O O Hf O O O Hf Hf O Hf Hf O O Hf O O O O Hf Hf O Hf Hf Hf O O O O Hf O O O O O O O Hf O Hf Hf O O Hf O O O O Hf Hf Hf O Hf O O O Ta O O O Sr O O O O Sr Ta O Ta Ta O O O O Ta O O O O Ta", "tags": "1001111011100101110100101010010110101001110001111110100011100001001110101122122121122222211111211212222112122221212111122211111121222121212111221111111111111111111111111", "positions_angstrom": [[6.744, 7.697, 15.681], [10.06, 7.42, 6.551], [2.42, 7.739, 7.69], [3.734, 8.253, 10.098], [3.248, 2.79, 11.411], [0.819, 3.456, 9.804], [6.447, 4.148, 10.639], [6.4, 3.985, 7.098], [5.496, 10.101, 10.757], [6.008, 3.806, 12.134], [8.86, 1.057, 12.202], [7.18, 6.887, 6.245], [9.618, 8.591, 7.603], [4.74, 2.796, 12.251], [2.889, 2.609, 8.614], [10.074, 7.622, 11.173], [10.223, 3.497, 10.98], [7.782, 4.444, 9.806], [6.654, 5.325, 6.155], [10.156, 4.951, 11.749], [2.307, 5.9, 5.894], [6.117, 7.909, 5.514], [6.476, 6.716, 12.746], [0.992, 3.598, 7.088], [3.814, 3.972, 10.346], [8.722, 7.001, 5.685], [9.498, 10.078, 12.096], [6.251, 1.048, 8.662], [8.091, 9.01, 7.968], [7.597, 9.101, 15.788], [3.432, 8.661, 8.54], [2.651, 1.368, 10.72], [3.008, 0.935, 13.624], [0.709, 1.144, 8.535], [8.406, 5.914, 10.06], [4.889, 4.062, 7.667], [9.228, 6.273, 11.413], [2.571, 5.163, 8.368], [4.986, 8.916, 6.139], [0.864, 8.627, 13.148], [1.831, 0.388, 9.64], [1.076, 9.771, 10.579], [0.806, 8.001, 5.647], [0.138, 6.085, 7.312], [6.625, 2.439, 6.516], [4.914, 9.987, 14.975], [7.614, 1.082, 11.136], [8.068, 6.476, 12.542], [8.841, 3.318, 10.172], [5.63, 5.298, 12.777], [4.698, 8.794, 11.314], [2.778, 10.134, 8.532], [0.175, 9.032, 11.73], [1.266, 2.675, 8.423], [3.678, 4.028, 8.734], [6.469, 0.862, 7.037], [5.818, 7.648, 11.614], [3.556, 10.033, 14.02], [8.569, 1.307, 13.79], [7.447, 4.266, 8.297], [7.717, 10.283, 6.981], [4.834, 8.659, 7.746], [3.55, 8.438, 5.453], [6.787, 0.22, 10.002], [1.484, 5.181, 7.142], [7.299, 7.582, 7.731], [7.23, 3.331, 13.068], [7.795, 9.543, 9.469], [2.194, 3.397, 12.447], [5.354, 0.035, 6.112], [3.887, 9.104, 12.683], [2.321, 7.546, 6.075], [10.224, 0.614, 20.958], [7.172, 0.688, 20.941], [3.589, 4.269, 24.496], [6.034, 7.763, 24.544], [3.295, 9.489, 18.075], [6.354, 6.011, 22.732], [7.471, 0.763, 23.012], [6.198, 3.348, 18.148], [3.633, 6.008, 22.536], [8.471, 2.289, 19.324], [8.552, 9.637, 19.051], [8.888, 9.511, 22.535], [7.472, 4.262, 23.018], [8.842, 7.763, 24.493], [3.588, 0.764, 24.487], [2.222, 7.76, 23.014], [6.029, 0.759, 24.537], [1.514, 3.056, 17.478], [4.713, 1.118, 17.052], [10.2, 4.638, 20.517], [9.844, 9.274, 20.541], [5.433, 7.9, 16.625], [8.836, 0.765, 24.488], [6.272, 6.127, 19.392], [1.3, 5.837, 19.841], [10.136, 6.011, 24.121], [2.372, 4.411, 20.942], [2.223, 4.262, 23.018], [4.887, 9.509, 24.115], [6.353, 2.513, 22.73], [1.108, 9.512, 22.734], [9.746, 5.179, 16.546], [7.764, 7.937, 20.873], [6.033, 4.258, 24.547], [1.579, 1.069, 16.899], [8.881, 2.516, 22.536], [4.885, 6.01, 24.123], [2.219, 0.763, 23.016], [3.632, 2.519, 22.537], [8.574, 5.892, 20.288], [7.474, 7.761, 23.017], [3.296, 2.551, 20.33], [1.104, 6.01, 22.726], [3.409, 3.232, 18.38], [4.939, 3.942, 20.558], [1.165, 2.505, 19.402], [6.557, 2.585, 20.058], [8.84, 4.269, 24.493], [3.636, 9.509, 22.531], [1.102, 2.512, 22.726], [2.539, 0.707, 20.936], [2.203, 7.746, 20.93], [8.608, 5.32, 18.325], [7.557, 4.233, 20.959], [9.95, 2.528, 20.513], [10.222, 7.208, 20.091], [10.135, 9.51, 24.123], [4.538, 5.883, 20.487], [0.784, 7.759, 24.543], [0.778, 0.763, 24.545], [4.884, 2.512, 24.122], [0.122, 3.466, 16.056], [0.783, 4.259, 24.544], [4.891, 8.508, 20.28], [3.592, 7.762, 24.486], [3.078, 9.387, 20.272], [10.134, 2.512, 24.12], [6.619, 9.476, 20.115], [6.28, 7.403, 14.179], [6.636, 5.309, 17.624], [6.358, 9.51, 22.724], [8.882, 6.013, 22.535], [8.06, 4.091, 15.808], [4.761, 9.758, 16.854], [1.039, 9.534, 19.23], [1.196, 7.994, 16.738], [10.4, 6.415, 15.131], [1.065, 1.999, 14.172], [2.526, 9.355, 15.198], [5.674, 2.609, 15.153], [10.105, 2.155, 11.943], [0.832, 5.07, 17.971], [3.653, 4.581, 14.082], [1.352, 9.756, 17.385], [5.089, 4.866, 16.403], [4.612, 3.039, 16.859], [7.48, 2.605, 14.868], [6.331, 9.888, 18.07], [3.224, 6.13, 19.156], [7.667, 6.563, 16.337], [2.65, 6.619, 14.388], [8.184, 10.229, 17.16], [4.906, 1.393, 19.917], [9.994, 10.026, 16.844], [2.937, 3.211, 15.92], [7.839, 1.358, 16.403], [1.304, 7.676, 14.791]]}, "structure_after_r2SCAN": {"cell_angstrom": [10.5, 10.5, 30.0], "elements": "Si Si O O Si O O Si O Si Si Si O O O O Si Si O O O O Si O O O O O Si O Si O O O O O Si O Si O Si O O O O O O O O O Si O Si Si Si Si O Si O O O O O Si Si O O O O O O Si O O O O O O Hf O O O O O Hf O O Hf O Hf O O Hf O O O Hf Hf O Hf Hf O O Hf O O O O Hf Hf O Hf Hf Hf O O O O Hf O O O O O O O Hf O Hf Hf O O Hf O O O O Hf Hf Hf O Hf O O O Ta O O O Sr O O O O Sr Ta O Ta Ta O O O O Ta O O O O Ta", "tags": "1001111011100101110100101010010110101001110001111110100011100001001110101122122121122222211111211212222112122221212111122211111121222121212111221111111111111111111111111", "positions_angstrom": [[6.897, 7.715, 15.7], [10.06, 7.42, 6.551], [2.42, 7.739, 7.69], [3.744, 8.166, 10.059], [3.258, 2.779, 11.373], [0.775, 3.445, 9.78], [6.421, 4.352, 10.634], [6.4, 3.985, 7.098], [5.477, 10.026, 10.712], [6.016, 3.866, 12.108], [8.798, 1.009, 12.121], [7.18, 6.887, 6.245], [9.618, 8.591, 7.603], [4.746, 2.844, 12.19], [2.889, 2.609, 8.614], [10.18, 7.566, 11.159], [10.186, 3.456, 10.96], [7.78, 4.494, 9.799], [6.654, 5.325, 6.155], [10.184, 4.903, 11.732], [2.307, 5.9, 5.894], [6.117, 7.909, 5.514], [6.566, 6.726, 12.758], [0.992, 3.598, 7.088], [3.796, 3.992, 10.335], [8.722, 7.001, 5.685], [9.416, 10.026, 11.932], [6.251, 1.048, 8.662], [8.091, 9.01, 7.968], [7.759, 9.031, 16.056], [3.432, 8.661, 8.54], [2.676, 1.356, 10.69], [3.018, 0.748, 13.544], [0.709, 1.144, 8.535], [8.513, 5.921, 9.986], [4.889, 4.062, 7.667], [9.297, 6.238, 11.368], [2.571, 5.163, 8.368], [4.986, 8.916, 6.139], [0.826, 8.768, 13.121], [1.833, 0.393, 9.624], [1.092, 9.767, 10.55], [0.806, 8.001, 5.647], [0.138, 6.085, 7.312], [6.625, 2.439, 6.516], [5.066, 9.87, 14.797], [7.549, 1.08, 11.077], [8.132, 6.422, 12.478], [8.777, 3.322, 10.197], [5.702, 5.315, 12.887], [4.736, 8.681, 11.254], [2.778, 10.134, 8.532], [0.152, 9.037, 11.654], [1.266, 2.675, 8.423], [3.678, 4.028, 8.734], [6.469, 0.862, 7.037], [5.881, 7.566, 11.56], [3.656, 9.881, 13.923], [8.471, 1.182, 13.695], [7.447, 4.266, 8.297], [7.717, 10.283, 6.981], [4.834, 8.659, 7.746], [3.55, 8.438, 5.453], [6.756, 0.182, 9.978], [1.484, 5.181, 7.142], [7.299, 7.582, 7.731], [7.254, 3.257, 12.91], [7.786, 9.522, 9.464], [2.167, 3.34, 12.386], [5.354, 0.035, 6.112], [3.897, 8.928, 12.605], [2.321, 7.546, 6.075], [9.889, 0.318, 20.703], [6.811, 0.31, 20.702], [3.28, 3.822, 24.224], [5.726, 7.316, 24.271], [3.082, 9.313, 17.922], [6.046, 5.564, 22.459], [7.162, 0.317, 22.739], [5.906, 3.065, 17.898], [3.325, 5.561, 22.263], [8.068, 1.531, 18.804], [8.27, 9.154, 19.052], [8.579, 9.064, 22.262], [7.163, 3.816, 22.745], [8.533, 7.317, 24.22], [3.279, 0.317, 24.214], [1.914, 7.314, 22.741], [5.721, 0.312, 24.264], [1.235, 2.88, 17.224], [4.472, 0.92, 16.779], [9.926, 4.215, 20.255], [9.731, 8.915, 20.354], [5.476, 7.801, 16.517], [8.527, 0.319, 24.216], [6.108, 5.68, 19.136], [1.021, 5.475, 19.699], [9.827, 5.564, 23.848], [2.0, 3.925, 20.693], [1.914, 3.816, 22.745], [4.579, 9.062, 23.843], [6.044, 2.067, 22.457], [0.799, 9.065, 22.461], [9.554, 5.034, 16.324], [7.347, 7.368, 20.68], [5.725, 3.812, 24.275], [1.47, 0.92, 16.489], [8.573, 2.07, 22.263], [4.576, 5.563, 23.851], [1.911, 0.316, 22.744], [3.324, 2.072, 22.264], [8.274, 5.487, 20.028], [7.166, 7.314, 22.745], [2.934, 2.163, 20.078], [0.795, 5.564, 22.454], [3.104, 2.878, 18.145], [4.654, 3.563, 20.347], [0.704, 2.121, 19.028], [6.131, 2.165, 19.753], [8.531, 3.822, 24.221], [3.327, 9.062, 22.258], [0.794, 2.065, 22.454], [2.22, 0.303, 20.678], [1.882, 7.342, 20.674], [8.424, 4.867, 18.093], [7.41, 3.626, 20.618], [9.468, 2.15, 20.14], [9.898, 6.798, 19.881], [9.826, 9.064, 23.85], [4.378, 5.554, 20.237], [0.476, 7.312, 24.271], [0.47, 0.316, 24.272], [4.576, 2.065, 23.85], [-0.152, 3.297, 15.801], [0.474, 3.812, 24.271], [4.618, 8.001, 20.032], [3.283, 7.315, 24.213], [2.836, 8.98, 20.044], [9.825, 2.065, 23.848], [6.369, 9.02, 19.947], [6.529, 7.543, 14.132], [6.489, 5.008, 17.303], [6.05, 9.063, 22.451], [8.573, 5.567, 22.262], [7.798, 3.978, 15.636], [4.57, 9.549, 16.617], [0.874, 9.175, 19.11], [0.758, 8.156, 16.438], [10.381, 6.27, 14.902], [1.068, 1.847, 14.002], [2.801, 9.144, 15.213], [5.464, 2.486, 14.908], [10.066, 2.084, 11.872], [0.613, 4.875, 17.741], [3.578, 4.596, 13.977], [1.174, 9.75, 17.286], [4.862, 4.674, 16.198], [4.346, 2.814, 16.604], [7.296, 2.437, 14.711], [6.061, 9.822, 18.033], [2.98, 5.703, 19.004], [7.669, 6.407, 16.256], [2.597, 6.631, 14.236], [7.972, 10.417, 17.432], [4.521, 1.016, 19.672], [9.823, 10.337, 17.313], [2.68, 3.137, 15.68], [7.544, 1.248, 16.213], [1.185, 7.607, 14.618]]}, "run_times": ["melt and quench of 2 cells with the learned potential PET-MAD, 64 runs (169 atoms): 2,132 to 3,980 s each on 4 vCPUs (AMD EPYC, Intel Xeon).", "r²SCAN relaxation, 128 runs (169 atoms): 130 to 752 s each on 16 vCPUs (AMD EPYC, Intel Xeon).", "HSE06 single point, 4 runs (169 atoms): 419 to 652 s each on 16 vCPUs (AMD EPYC)."]}